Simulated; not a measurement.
{"fragment": "Ru(cyclo[CH2CHCHCHCHCH])(CO)3", "formula": "RuC9H7O3", "covered_by": "CO*, 12 in the cell, or 7.5 a nm²", "face": "Ru(0001)", "about": "Part of a network of reactions for the thermal atomic layer deposition of Ru on itself. The slab was cut from the crystal at rev-vdW-DF2's lattice (a = 2.711, c = 4.276 Å), and is 6.4 Å thick, with its lowest 50% of atoms held. In rev-vdW-DF2's tests of this slab with Cl, CO and an adatom, a finer k-mesh than the energies' moved an energy of adsorption by up to 0.01 eV (0.5%), a wider cell (where the site was the same) by 0.01 eV (0.6%), and more held layers by 0.07 eV (3.3%), where the percentages are of those energies' mean size.", "method": "Plane-wave PAW DFT in our DFT code. rev-vdW-DF2 made the structures and vibrations, from starts that learned potentials proposed, and r²SCAN+rVV10, optB88-vdW and RPBE are single points on those structures. optB88-vdW is close kin to rev-vdW-DF2, so their agreement shows little. RPBE has no dispersion, so it binds large fragments too weakly, to the slab and to each other. A star marks what is adsorbed. Energies are electronic, with no zero-point energy unless they say so. PET-MAD ran with D3 dispersion. The slab is Ru100, with its lowest 50 atoms held, in a cell of 1.59 nm² by 25 Å, with a dipole correction. Its k-mesh is 2×2 shifted for structures and 3×3 shifted for energies, which are extrapolated from a Gaussian smearing of 0.2 eV. Each energy had a search for lower electronic states. rev-vdW-DF2's also tested for a magnet, and the other methods have spin only where it found one. In a bond or a structure the slab's atoms are marked (s) and the layer's (l), and z is from the slab's highest atom under the layer alone. Atoms count as bonded within 1.22 times the sum of their covalent radii plus 0.1 Å, and hollows of different stacking aren't told apart. Wavenumbers are with the slab held still, so by the reduced mass the stretch of a bond to one of its atoms is too low, by up to about half where that atom is much the lighter. The layer is held still too, so the stretch of a heavy atom's bond to one of its light atoms can be several times too low. The layer's copies are spectators, and whatever the equation names is added to them. Every structure has that same count, which stay whole on the slab but are arranged anew, and its energy is taken against the layer alone, as its own search arranged it, which needn't be the lowest way. What is added can squeeze the spectators into the rest of a small cell, which can cost more than on a wide face at this coverage. Only a metal atom that is added, bare or in a complex, may bond to spectators, and not if one of its ligands is their like. Any other bond to one counts as another species, and so as another step. Whether such a layer would form, or last at a process's temperature, isn't tested here.", "the_layer_alone_in_rev-vdW-DF2": {"copies_by_their_bonds": {"C to 1 Ru": 9, "C to 3 Ru": 3}}, "known_errors": ["Against 9 binding energies of H, O and small molecules on Ru, Rh and Ir, derived from measurements, the mean absolute error was 0.33 eV (29% of the mean size) in rev-vdW-DF2, 0.49 (43%) in r²SCAN+rVV10, 0.33 (29%) in optB88-vdW and 0.29 (25%) in RPBE. In rev-vdW-DF2, all of them were too strong. RPBE's error is mostly that of NH₃ and two alkanes, which it binds too weakly or not at all. In rev-vdW-DF2, 7 differences between them of over 0.2 eV (0.61 on average) were 25% off, and 100% had the right sign. So rev-vdW-DF2 missed our pass mark (0.2 eV and 25%, with differences under 50% off and 85% right in sign). Trends between faces are barely tested. No measured case had a halogen, a precursor or a large ligand, or was on Mo or a compound.", "In all 26 whole reactions that were checked against tabulated enthalpies (of metal halides, carbonyls and RuO₄), all four methods put the way from the gaseous precursor to the film too far uphill, by a mean 1.6 to 1.9 eV a molecule (47% to 57% of the mean size). Their spread doesn't show this error, and how it's shared among the steps is unknown.", "That check is of clean faces. Among spectators only two values were checked, water's binding among O on Ru and CO's barrier to burning among O on Rh (with 0.44 of a layer, against the measured 0.5), and the mean absolute error was 0.18 eV (20% of the mean size) in rev-vdW-DF2, 0.33 (37%) in r²SCAN+rVV10, 0.18 (21%) in optB88-vdW and 0.27 (30%) in RPBE. These are too few for a pass.", "A lower arrangement may exist. A fragment that is no step's reactant has seldom had such a start.", "Of 161 random states and tops on covered faces, a search twice as long from another seed found one lower by over 0.1 eV for 29 (18%), by 1.12 eV at most, and only a higher one for 25. It found one for 1 of the 2 that had none.", "In 14 random cases with no spin in the narrower cells, VASP's r²SCAN+rVV10 gave the saddles' heights over their two ends within 0.008 eV of this program's on average (1.0% of their mean size), and 0.04 eV at worst."], "search": "The learned potential PET-MAD relaxed 73 starts, and then 32 changes to the lowest. Some were set aside, as it bonded to a spectator (10 starts); it broke up (1 start). Another learned potential relaxed the lowest again. DFT relaxed 4 of the proposed structures.", "reaction": "Ru(solid) + 9 CH4(g) + 3 H2O(g) → Ru(cyclo[CH2CHCHCHCHCH])(CO)3* + 17.5 H2(g)", "its_energy_eV": {"covered": {"rev-vdW-DF2": 9.32, "r²SCAN+rVV10": 10.36, "optB88-vdW": 9.3, "RPBE": 14.33, "range": "5.03 eV, 46% of their mean size (1.06 eV without RPBE)", "signs": "agree"}, "clean": {"rev-vdW-DF2": 8.57, "r²SCAN+rVV10": 9.54, "optB88-vdW": 8.53, "RPBE": 12.34}}, "rise_from_the_clean_face_eV": {"rev-vdW-DF2": 0.75, "r²SCAN+rVV10": 0.82, "optB88-vdW": 0.77, "RPBE": 2.0, "range": "1.25 eV, 115% of their mean size (0.07 eV without RPBE)", "signs": "agree"}, "in_rev-vdW-DF2": {"bonded": "Ru to 3 Ru; C to 3 Ru (×3); O to 1 Ru (×3)", "bonded_on_the_clean_face": "Ru to 3 Ru; C to 1 Ru (×2); C to 3 Ru (×2); H to 1 Ru; O to 1 Ru (×2); C to 2 Ru", "bonds_to_the_slab_Å": {"Ru1–Ru(s)": [2.7, 2.83, 2.87], "C15–Ru(s)": [2.08, 2.08, 2.38], "O16–Ru(s)": [2.21], "C17–Ru(s)": [2.06, 2.23, 2.29], "O18–Ru(s)": [2.21], "C19–Ru(s)": [2.02, 2.31, 2.31], "O20–Ru(s)": [2.25]}, "own_bonds_Å": {"Ru1–C2": 2.25, "Ru1–C4": 2.25, "C2–C4": 1.43, "Ru1–C6": 2.37, "C4–C6": 1.4, "C6–C8": 1.5, "Ru1–C11": 2.31, "C8–C11": 1.51, "Ru1–C13": 2.25, "C2–C13": 1.43, "C11–C13": 1.41, "Ru1–C15": 2.22, "C15–O16": 1.25, "Ru1–C17": 2.03, "C17–O18": 1.24, "Ru1–C19": 2.08, "C19–O20": 1.24}, "bader_charge_e": -0.88, "bader_charges_e": {"Ru1": 0.69, "C2": -0.08, "C4": -0.08, "C6": -0.08, "C8": 0.08, "C11": -0.08, "C13": -0.06, "C15": 0.41, "O16": -1.05, "C17": 0.44, "O18": -1.06, "C19": 0.43, "O20": -1.07}, "work_function_eV": {"the_layer_alone": 6.45, "with_it": 5.46}, "wavenumbers_cm-1": "79 86 99 126 146 148 162 194 230 237 254 257 277 294 319 327 338 358 378 395 423 443 449 463 490 533 553 568 588 785 861 867 898 936 943 987 998 1005 1027 1083 1133 1142 1164 1294 1310 1366 1391 1425 1432 1439 1452 1470 1495 2894 3037 3078 3088 3095 3121 3127", "to_the_nearest_spectators_Å": ["H7–O(l) 2.38", "O18–C(l) 2.78", "C15–C(l) 2.79"], "structure_Å": "Ru1 0.00 0.00 2.33; C2 0.32 -1.08 4.27; H3 0.75 -2.09 4.30; C4 -1.09 -0.90 4.08; H5 -1.73 -1.76 3.88; C6 -1.61 0.41 4.02; H7 -2.65 0.56 3.74; C8 -0.84 1.55 4.63; H9 -0.90 1.54 5.74; H10 -1.24 2.51 4.29; C11 0.56 1.34 4.13; H12 1.20 2.20 3.91; C13 1.16 0.07 4.25; H14 2.24 -0.07 4.18; C15 -1.00 1.78 1.44; O16 -1.03 2.91 2.00; C17 1.81 0.49 1.55; O18 2.79 1.08 2.04; C19 -0.10 -1.92 1.53; O20 -0.05 -3.04 2.06; Ru(s) -1.06 -1.10 -0.05; Ru(s) 1.65 -1.10 0.25; Ru(s) 0.35 1.24 -0.05; Ru(s) -2.41 1.20 0.04; Ru(s) -1.06 3.60 -0.10; Ru(s) 3.03 1.27 -0.14; Ru(s) 0.27 -3.48 -0.13; O(l) -4.12 -1.15 2.97; C(l) 4.04 3.56 1.83; C(l) -3.78 2.05 1.36"}, "notes": ["Ru(cyclo[CH2CHCHCHCHCH])(CO)3* is bound differently on the clean face (Ru to 3 Ru; C to 1 Ru (×2); C to 3 Ru (×2); H to 1 Ru; O to 1 Ru (×2); C to 2 Ru), so the two faces' values are of unlike states."], "doubts": ["Some of these results are doubtful; see the notes after them."], "notes_on_the_results": {"doubts": ["In rev-vdW-DF2 1 of 4 starts of Ru(cyclo[CH2CHCHCHCHCH])(CO)3* on the clean face didn't stay as they were. The lowest of those became Ru(cyclo[CH2CHCHCHCHCH])(CO)2* + CO*, 0.37 eV below the given state, which may be short-lived."]}, "run_times": ["a search for a fragment's layers with the learned potential PET-MAD (162 atoms): 6,387 s on 16 vCPUs (Intel Xeon).", "anneals by molecular dynamics, and relaxations with a learned potential, and not DFT (124 atoms): 108 s on one shared H100.", "relaxations with a learned potential, and not DFT, 2 runs (124 to 144 atoms): 2 to 3 s each on one shared H100.", "rev-vdW-DF2 relaxation of a slab in our DFT code, 8 runs (124 to 144 atoms): 232 to 2,974 s each on 16 vCPUs (AMD EPYC, Intel Xeon).", "rev-vdW-DF2 single point on a slab in our DFT code, with a search for lower electronic states, 3 runs (124 to 144 atoms): 62 to 3,045 s each on 16 vCPUs (AMD EPYC, Intel Xeon).", "a search for a fragment's poses with the learned potential PET-MAD (120 atoms): 400 s on 16 vCPUs (AMD EPYC).", "a search for a fragment's poses among spectators with the learned potential PET-MAD (144 atoms): 784 s on 16 vCPUs (AMD EPYC).", "r²SCAN+rVV10 single point on a slab in our DFT code, with a search for lower electronic states, 2 runs (124 to 144 atoms): 342 to 454 s each on 16 vCPUs (AMD EPYC).", "optB88-vdW single point on a slab in our DFT code, with a search for lower electronic states, 2 runs (124 to 144 atoms): 107 to 120 s each on 16 vCPUs (AMD EPYC).", "RPBE single point on a slab in our DFT code, with a search for lower electronic states, 2 runs (124 to 144 atoms): 304 to 328 s each on 16 vCPUs (Intel Xeon).", "rev-vdW-DF2 force constants of an adsorbate by finite differences in our DFT code, 4 runs (144 atoms): 1,338 to 1,350 s each on 16 vCPUs (AMD EPYC)."]}